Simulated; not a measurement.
{"subject": "A step of wet etching: the In–N bond of [In(OH)₃–NH₂]⁻, attacked in water by HCl, with 3 further water molecules", "context": "The cluster is a free molecule that stands for one site of InN in an alkali, with no lattice to hold it. A metal starts with at most four neighbours here, fewer than it has in many solids, and so may react far more easily than its film. Its levels include its uptake of water, which is taken to be fast, so they aren't like for like with a nonmetal's. It can take up only the case's own few waters, which it shares with any second metal, so it may still have too few. The etchant is met in hydrochloric acid and the SC-2 clean. Clusters and etchants are crossed systematically, so this needn't be a workable etch, and one step's rate isn't a film's etch rate.", "cluster_smiles": "[OH][In-:1]([OH])([OH])[NH2:2]", "etchant_smiles": "[ClH:3]", "numbered_atoms": "1 is the centre, 2 leaves it, and 3 or an atom like it attacks. Protons on N, O, S and halogens are free to move, so the names are of the starting forms.", "total_charge": -1, "method": {"search": "A learned potential (OrbMol-v2), with a correction for the solvent that we fitted to DFT, searched at random for the complexes, intermediates and saddles, with protons passing directly or by way of the other molecules. It kept only paths on which the named etchant breaks the named bond, though a water may bind the centre too, and which leave the cluster's other bonds whole. So an attack by another of the molecules, on another bond or on a capping group may be faster. Most of that search ran on a quicker network that we taught to copy the potential, which then refined the lowest. A second search tried more of the waters on each metal, and other ways of sharing them and their protons, at the minima and saddles of the likelier paths, and a third did so again at those that then seemed to decide the barrier. DFT converged those that seemed clearly lower, and ωB97M-V chose among them. B3LYP-D4 binds each of a metal's ligands about 10 kJ/mol more weakly than ωB97M-V. That, and its liking for H₃O⁺, were then allowed for in choosing those forms, the paths and the side wells. All structures are closed shells, so no path by way of radicals, or of the solid's own electrons and holes, was searched.", "structures_and_vibrations": "B3LYP-D4 in PySCF, in a C-PCM continuum of water with SMD's radii (but at least 2 Å for metals), then converged the lowest candidates, followed each saddle downhill to both its ends by relaxations in short steps, and gave the vibrations, by differences of its forces. Its basis is def2-SVP on H to F, and def2-TZVP on heavier atoms without the main groups' f functions, with diffuse functions on N, chalcogens and halogens. Every structure, vibration and energy here is from DFT or beyond. ", "energies": "Final energies are single points by PySCF, in the def2-TZVPD basis with density fitting, in SMD's continuum of water at 25 °C, with SMD18's radii for Br and I and at least 2 Å for each metal. Elements past Kr have def2's scalar-relativistic core potentials, and there is no other relativity, no spin–orbit coupling and no counterpoise correction. The second continuum is C-PCM, with 1.2 times the van der Waals radii (1.32 Å for H, and at least 2.4 Å for metals) and no surface tensions. The values in a vacuum are on the same structures. There most ions with two or more negative charges don't bind their last electrons, which only the basis holds in. CCSD(T) is a composite estimate of its basis limit in a vacuum, with ωB97M-V's solvation energy added: Hartree–Fock in quadruple zeta, MP2's correlation extrapolated from triple and quadruple zeta (both by PySCF), and Psi4's DLPNO-CCSD(T) less its local MP2 in triple zeta, with its normal cut-offs, but for a tight one on pairs and looser ones on triples. The bases are jun-cc-pV(n+d)Z for H, B to F and Al to Cl, cc-pwCVnZ for the d block, and aug-cc-pwCVnZ less its highest diffuse shell for the heavier p block, with core potentials from Cu on. The d block's outer cores and the heavier p block's d shells are correlated, and other cores are frozen. On 14 small reactions of ours, the local approximation was 0.014 eV (0.6% of their mean size) from canonical CCSD(T) on average, and at most 0.04 eV (3%), and bound every complex a little too weakly.", "charges_and_bond_orders": "Charges, Wiberg's bond orders (both in intrinsic atomic orbitals) and frontier levels are ωB97M-V's in SMD. Atoms are numbered by their lines in that point's own structure, and angles are in degrees.", "free_energies": "A free energy adds to each method's energy the zero-point and thermal terms of a rigid rotor and harmonic oscillator, with Grimme's free-rotor entropy for soft modes, at 1 mol/L. Each state is the lowest arrangement that was found for it, with no symmetry number or entropy of conformers, so values are for one bond. Changes of conformer and of hydrogen bonds, the moves of protons away from an intermediate's centre or within the reactants' and products' complexes, and a metal's uptake of water are all taken to be fast.", "barriers_and_rates": "The barrier is the largest rise in free energy along the path, from the separate reactants, their complex, or any intermediate that is reached before that rise's top. B3LYP-D4, with estimated thermal terms, judges which minima off the path are so reached. But where such a minimum seemed deep enough to raise the barrier, and its way in lay within about 30 kJ/mol of that top, ωB97M-V at 25 °C settles it for all methods. Every method's barrier is along the path that is lowest by ωB97M-V, which needn't be its own lowest. Rates are Eyring's, with no tunnelling or recrossing. The continuum is that of pure water at 25 °C at every temperature, which is a rough stand-in for a hot or concentrated bath, and its own entropy is counted in the energy. Bringing molecules together costs a gas's entropy here, so a barrier from the separate reactants probably grows too fast with temperature, by roughly 15 kJ/mol in 100 K, and these rates give no reliable activation energy."}, "known_errors": "These calculations missed their check against measurements, in every method. On 31 measured rates of molecules in water, ωB97M-V's barriers are 13 kJ/mol (17%) off on average, which is over a hundredfold in rate. It orders 49 of 53 clearly different pairs of molecules' rates rightly, but its differences are about as far off as the measured ones are large. Against 19 etch rates of Si, Ge and their compounds, each taken as one site's barrier, it's 27 kJ/mol (30%) off, and orders only 16 of 21 clear pairs rightly, so it doesn't predict selectivities. Its 22 activation energies are 30 kJ/mol (51%) too low on average. No molecule tested an oxidation, fluoride's attack on Si, or any bond of Si or Ge but Si–O, and nothing tested HfO₂, ZrO₂, a low-k film or any III–V compound but AlN. For metals, ωB97M-V's barriers are 15 kJ/mol (29%) too low on average for eight exchanges on dissolved Al and Ga. Against nine etch rates of metals' oxides they are 44 (54%) too low, and order only 8 of 14 clear pairs rightly. In our own tests, three new searches in place of the one, with an earlier and less thorough way of following them up, moved 102 barriers by 4 kJ/mol (6%) on average, 13 of them by over 10, and by at most 26. Converging and vibrating the structures again in a triple-zeta basis on every atom moved 21 smaller cases' barriers by 1.2 kJ/mol (1.4%) on average, and by at most 4. The forces leave out the grid's response. Adding it, on a finer grid, moved 34 structures' free energies by 0.3 kJ/mol on average (0.4% of a typical barrier), and by at most 3.", "separate_reactants": {"about": "The zero of every level is the cluster alone at 1 mol/L, and the etchant together with its waters at 1 mol/L, each in the continuum. That leaves out the coming together of Cl⁻ and H₃O⁺ from a dilute bath, whose free energy is +22 kJ/mol by ωB97M-V at 1 mol/L, from three waters round each. Its metal has taken up no more water there, so the other levels include any that it then binds.", "cluster": {"centre": "In2", "centre's_charge": 1.53, "centre's_neighbours": [{"atoms": "In2–N1", "group": "NH₂, which leaves", "length_ang": 2.097, "bond_order": 0.7, "charge": -1.1, "hydrogen_bonds_accepted": 0}, {"atoms": "In2–O3", "group": "OH", "length_ang": 2.102, "bond_order": 0.52, "charge": -1.04, "hydrogen_bonds_accepted": 0, "angle_from_the_leaving_atom": 115}, {"atoms": "In2–O4", "group": "OH", "length_ang": 2.102, "bond_order": 0.51, "charge": -1.04, "hydrogen_bonds_accepted": 0, "angle_from_the_leaving_atom": 117}, {"atoms": "In2–O5", "group": "OH", "length_ang": 2.102, "bond_order": 0.52, "charge": -1.04, "hydrogen_bonds_accepted": 0, "angle_from_the_leaving_atom": 108}], "highest_filled_eV": -9.158, "lowest_empty_eV": 0.344}, "etchant_with_its_waters": {"molecules": "Cl⁻ + H₃O⁺ + 2 H₂O", "highest_filled_eV": -9.665}}, "mechanism": "binding first: the metal takes a new group, beside its waters or in place of one, and the bond breaks afterwards", "lowest_path_found": [{"point": "the reactants' complex", "molecules": "InH₈NO₄ + Cl⁻ + 2 H₂O", "free_energy_at_25_C_kJ_per_mol": {"ωB97M-V": -124.1, "PBE0-D3(BJ)": -116.8, "r²SCAN-D4": -123.9, "LC-ωPBE-D3(BJ)": -122.2, "ωB97M-V in C-PCM": -136.1}, "energy_without_thermal_terms_by_ωB97M-V_kJ_per_mol": -196.0, "centre": "In2", "centre's_charge": 1.56, "centre's_neighbours": [{"atoms": "In2–N5", "group": "NH₃, which leaves", "length_ang": 2.298, "bond_order": 0.33, "charge": -0.81, "hydrogen_bonds_accepted": 0}, {"atoms": "In2–O1", "group": "OH", "length_ang": 2.109, "bond_order": 0.46, "charge": -0.92, "hydrogen_bonds_accepted": 2, "angle_from_the_leaving_atom": 95}, {"atoms": "In2–O3", "group": "OH", "length_ang": 2.076, "bond_order": 0.57, "charge": -1.01, "hydrogen_bonds_accepted": 0, "angle_from_the_leaving_atom": 90}, {"atoms": "In2–O4", "group": "OH₂", "length_ang": 2.349, "bond_order": 0.25, "charge": -0.76, "hydrogen_bonds_accepted": 0, "angle_from_the_leaving_atom": 179}, {"atoms": "In2–O9", "group": "OH", "length_ang": 2.073, "bond_order": 0.57, "charge": -1.03, "hydrogen_bonds_accepted": 0, "angle_from_the_leaving_atom": 92}]}, {"point": "saddle 1", "what": "Between the two ends of its descents, In2–Cl6 forms.", "unstable_mode_per_cm": "63i", "that_mode_mostly_changes": ["In2–Cl6"], "free_energy_at_25_C_kJ_per_mol": {"ωB97M-V": -107.5, "PBE0-D3(BJ)": -104.1, "r²SCAN-D4": -104.1, "LC-ωPBE-D3(BJ)": -108.1, "ωB97M-V in C-PCM": -116.2}, "energy_without_thermal_terms_by_ωB97M-V_kJ_per_mol": -177.1, "centre": "In2", "centre's_charge": 1.54, "centre's_neighbours": [{"atoms": "In2–N5", "group": "NH₃, which leaves", "length_ang": 2.21, "bond_order": 0.39, "charge": -0.81, "hydrogen_bonds_accepted": 0}, {"atoms": "In2–O1", "group": "OH", "length_ang": 2.055, "bond_order": 0.61, "charge": -1.0, "hydrogen_bonds_accepted": 0, "angle_from_the_leaving_atom": 126}, {"atoms": "In2–O3", "group": "OH", "length_ang": 2.089, "bond_order": 0.49, "charge": -0.91, "hydrogen_bonds_accepted": 2, "angle_from_the_leaving_atom": 100}, {"atoms": "In2–O4", "group": "OH", "length_ang": 2.089, "bond_order": 0.52, "charge": -0.96, "hydrogen_bonds_accepted": 1, "angle_from_the_leaving_atom": 96}, {"atoms": "In2–Cl6", "group": "Cl", "length_ang": 3.275, "bond_order": 0.19, "charge": -0.77, "hydrogen_bonds_accepted": 2, "angle_from_the_leaving_atom": 70}]}, {"point": "intermediate 1", "what": "an intermediate with the bond whole, and a new group other than water on the metal", "molecules": "InH₆NO₃Cl⁻ + 3 H₂O", "free_energy_at_25_C_kJ_per_mol": {"ωB97M-V": -138.2, "PBE0-D3(BJ)": -132.1, "r²SCAN-D4": -139.1, "LC-ωPBE-D3(BJ)": -137.0, "ωB97M-V in C-PCM": -152.8}, "energy_without_thermal_terms_by_ωB97M-V_kJ_per_mol": -209.4, "centre": "In2", "centre's_charge": 1.44, "centre's_neighbours": [{"atoms": "In2–N5", "group": "NH₃, which leaves", "length_ang": 2.308, "bond_order": 0.31, "charge": -0.81, "hydrogen_bonds_accepted": 0}, {"atoms": "In2–O1", "group": "OH", "length_ang": 2.119, "bond_order": 0.45, "charge": -0.94, "hydrogen_bonds_accepted": 2, "angle_from_the_leaving_atom": 86}, {"atoms": "In2–O3", "group": "OH", "length_ang": 2.105, "bond_order": 0.5, "charge": -0.98, "hydrogen_bonds_accepted": 1, "angle_from_the_leaving_atom": 87}, {"atoms": "In2–O4", "group": "OH", "length_ang": 2.1, "bond_order": 0.5, "charge": -0.95, "hydrogen_bonds_accepted": 1, "angle_from_the_leaving_atom": 86}, {"atoms": "In2–Cl6", "group": "Cl", "length_ang": 2.547, "bond_order": 0.58, "charge": -0.61, "hydrogen_bonds_accepted": 0, "angle_from_the_leaving_atom": 178}]}, {"point": "saddle 2", "what": "Between the two ends of its descents, In2–N5 breaks.", "unstable_mode_per_cm": "126i", "that_mode_mostly_changes": ["In2–N5"], "free_energy_at_25_C_kJ_per_mol": {"ωB97M-V": -100.4, "PBE0-D3(BJ)": -97.8, "r²SCAN-D4": -100.5, "LC-ωPBE-D3(BJ)": -98.9, "ωB97M-V in C-PCM": -114.8}, "energy_without_thermal_terms_by_ωB97M-V_kJ_per_mol": -167.8, "centre": "In2", "centre's_charge": 1.44, "centre's_neighbours": [{"atoms": "In2–N5", "group": "NH₃, which leaves", "length_ang": 3.135, "bond_order": 0.08, "charge": -0.84, "hydrogen_bonds_accepted": 1}, {"atoms": "In2–O1", "group": "OH", "length_ang": 2.076, "bond_order": 0.53, "charge": -0.96, "hydrogen_bonds_accepted": 1, "angle_from_the_leaving_atom": 73}, {"atoms": "In2–O3", "group": "OH", "length_ang": 2.09, "bond_order": 0.51, "charge": -0.95, "hydrogen_bonds_accepted": 1, "angle_from_the_leaving_atom": 167}, {"atoms": "In2–O4", "group": "OH", "length_ang": 2.071, "bond_order": 0.53, "charge": -0.97, "hydrogen_bonds_accepted": 1, "angle_from_the_leaving_atom": 65}, {"atoms": "In2–Cl6", "group": "Cl", "length_ang": 2.438, "bond_order": 0.69, "charge": -0.54, "hydrogen_bonds_accepted": 0, "angle_from_the_leaving_atom": 86}]}, {"point": "the products' complex", "molecules": "InH₅O₄Cl⁻ + NH₃ + 2 H₂O", "free_energy_at_25_C_kJ_per_mol": {"ωB97M-V": -117.4, "PBE0-D3(BJ)": -112.3, "r²SCAN-D4": -121.2, "LC-ωPBE-D3(BJ)": -114.4, "ωB97M-V in C-PCM": -134.8}, "energy_without_thermal_terms_by_ωB97M-V_kJ_per_mol": -183.0, "centre": "In2", "centre's_charge": 1.45, "centre's_neighbours": [{"atoms": "In2–N5", "group": "NH₃, which leaves", "length_ang": 4.144, "bond_order": 0, "charge": -0.82, "hydrogen_bonds_accepted": 1}, {"atoms": "In2–O1", "group": "OH", "length_ang": 2.082, "bond_order": 0.55, "charge": -1.02, "hydrogen_bonds_accepted": 0}, {"atoms": "In2–O3", "group": "OH₂", "length_ang": 2.312, "bond_order": 0.26, "charge": -0.78, "hydrogen_bonds_accepted": 0}, {"atoms": "In2–O4", "group": "OH", "length_ang": 2.1, "bond_order": 0.49, "charge": -0.97, "hydrogen_bonds_accepted": 1}, {"atoms": "In2–Cl6", "group": "Cl", "length_ang": 2.559, "bond_order": 0.56, "charge": -0.63, "hydrogen_bonds_accepted": 0}, {"atoms": "In2–O7", "group": "OH", "length_ang": 2.099, "bond_order": 0.49, "charge": -0.95, "hydrogen_bonds_accepted": 1}]}], "barrier": {"at_25_C_kJ_per_mol": {"ωB97M-V": 37.9, "PBE0-D3(BJ)": 34.2, "r²SCAN-D4": 38.6, "LC-ωPBE-D3(BJ)": 38.0, "ωB97M-V in C-PCM": 38.0}, "range_over_the_methods_kJ_per_mol": 4.4, "that_range_as_percent_of_ωB97M-V's_barrier": 12, "by_ωB97M-V_it_runs": "from intermediate 1 to saddle 2", "its_parts_by_ωB97M-V_kJ_per_mol": {"energy_in_a_vacuum": 29.6, "the_continuum": 11.9, "zero_point_energy": -3.7, "thermal_enthalpy": -0.6, "minus_T_times_entropy": 0.6}, "the_same_rise_by_the_structures'_B3LYP-D4_kJ_per_mol": 35.8}, "rates": [{"celsius": 25, "barrier_by_ωB97M-V_kJ_per_mol": 37.9, "log10_of_the_rate_per_second_with_1_mol_per_L_of_etchant_with_its_parts_together": {"ωB97M-V": 6.2, "PBE0-D3(BJ)": 6.8, "r²SCAN-D4": 6.0, "LC-ωPBE-D3(BJ)": 6.1, "ωB97M-V in C-PCM": 6.1}}, {"celsius": 80, "barrier_by_ωB97M-V_kJ_per_mol": 38.2, "log10_of_the_rate_per_second_with_1_mol_per_L_of_etchant_with_its_parts_together": {"ωB97M-V": 7.2, "PBE0-D3(BJ)": 7.8, "r²SCAN-D4": 7.1, "LC-ωPBE-D3(BJ)": 7.2, "ωB97M-V in C-PCM": 7.2}}], "net_reaction": {"about": "That bond's reaction with the neutral reagent, between separate molecules in the continuum with no explicit water, each at 1 mol/L but for water, which is pure. Against eight measured equilibria, ωB97M-V's net reactions are 28 kJ/mol (109%) too favourable for the four in which HF replaces a borate's OH, and 6 (47%) off on average for the rest.", "smiles": "Cl + [NH2][In-]([OH])([OH])[OH] >> N + [OH][In-]([OH])([OH])[Cl]", "free_energy_at_25_C_kJ_per_mol": {"ωB97M-V": -143.6, "PBE0-D3(BJ)": -146.4, "r²SCAN-D4": -146.5, "LC-ωPBE-D3(BJ)": -143.0, "CCSD(T)": -142.6, "ωB97M-V in C-PCM": -147.1}, "energy_without_thermal_terms_by_ωB97M-V_kJ_per_mol": -152.2}, "starts_in_the_search": 10879, "series": ["[M(OH)₃–NH₂]⁻, in which what changes is the element M", "[In(OH)₃–NH₂]⁻ with each etchant"], "structures_ang": {"the separate cluster": ["N 1.996 -0.045 0.452", "In -0.051 -0.020 -0.004", "O -0.496 0.530 -1.984", "O -1.079 -1.846 0.162", "O -0.981 1.367 1.271", "H 2.135 -0.275 1.440", "H 2.468 -0.786 -0.073", "H -0.075 1.379 -2.183", "H -1.994 -1.724 -0.134", "H -1.923 1.421 1.052"], "the reactants' complex": ["O -0.241 -1.325 -0.438", "In 0.540 0.074 0.932", "O 2.581 0.049 1.307", "O 0.936 1.398 -0.968", "N 0.197 -1.237 2.787", "Cl -1.690 3.019 -1.208", "O 0.968 -0.719 -2.715", "O -2.485 -0.097 -1.437", "O -0.779 1.511 1.635", "H -0.348 -2.207 -0.051", "H 3.038 0.577 0.635", "H 0.133 1.956 -1.136", "H 0.480 -0.751 3.643", "H 0.732 -2.109 2.748", "H 0.995 0.776 -1.736", "H 0.304 -0.662 -3.417", "H 0.487 -1.105 -1.928", "H -2.264 0.856 -1.370", "H -1.696 -0.563 -1.064", "H -1.099 2.045 0.883", "H -0.788 -1.490 2.898"], "saddle 1": ["O -0.463 3.062 1.143", "In -0.484 1.098 0.540", "O 0.034 0.669 -1.438", "O -2.419 0.397 0.898", "N 0.548 -0.570 1.558", "Cl 2.584 1.982 1.269", "O -2.279 -2.231 0.191", "O -0.405 -1.933 -1.901", "O 2.725 0.218 -1.375", "H 0.483 3.250 1.278", "H -0.300 1.339 -2.054", "H -3.074 0.929 0.423", "H 0.057 -0.893 2.397", "H 1.485 -0.251 1.828", "H 0.456 -2.351 -1.748", "H -1.616 -2.204 -0.533", "H -2.385 -1.278 0.447", "H 0.650 -1.373 0.930", "H -0.239 -0.957 -1.780", "H 2.886 0.741 -0.561", "H 1.755 0.356 -1.511"], "intermediate 1": ["O -1.230 1.220 0.110", "In -0.009 -0.018 -1.102", "O 1.382 1.170 -2.143", "O 0.071 -2.107 -0.910", "N 1.474 0.020 0.666", "Cl -1.697 -0.132 -3.007", "O -0.602 -2.718 1.586", "O 0.510 3.327 -0.578", "O -1.509 -0.185 2.430", "H -2.091 1.349 -0.316", "H 1.097 1.275 -3.063", "H -0.526 -2.519 -1.553", "H 2.326 -0.512 0.476", "H 1.758 0.976 0.895", "H 1.047 -0.378 1.506", "H -0.339 -2.524 0.636", "H 0.220 -2.979 2.025", "H -0.200 2.753 -0.211", "H 0.945 2.713 -1.217", "H -1.189 -1.078 2.172", "H -1.438 0.348 1.596"], "saddle 2": ["O -1.814 -0.641 -0.122", "In -0.158 -0.840 1.113", "O 0.869 -2.463 0.287", "O 1.146 0.768 1.155", "N -1.500 1.915 1.775", "Cl -0.842 -1.497 3.359", "O 1.727 1.024 -1.489", "O -1.050 1.191 -2.009", "O 2.019 -1.714 -1.992", "H -1.366 0.523 -1.349", "H 1.523 -2.812 0.911", "H 0.513 1.469 1.408", "H -1.868 2.277 0.893", "H -2.255 1.377 2.206", "H -1.342 2.723 2.382", "H 1.565 0.987 -0.508", "H 1.868 0.082 -1.736", "H -0.073 1.185 -1.894", "H -1.989 -1.495 -0.548", "H 1.435 -2.024 -2.700", "H 1.591 -2.035 -1.143"], "the products' complex": ["O 1.563 2.572 0.996", "In 0.903 0.625 1.324", "O 0.836 0.534 -0.985", "O 2.146 -1.065 1.242", "N -1.541 1.353 -1.942", "Cl 0.902 0.888 3.870", "O -1.120 0.071 1.258", "O 1.133 -2.264 -0.959", "O -1.522 -2.182 -0.071", "H 1.678 3.001 1.857", "H 0.913 -0.420 -1.214", "H -0.061 0.844 -1.362", "H -2.208 0.577 -1.946", "H -1.520 1.729 -2.893", "H -1.463 0.017 2.163", "H -1.945 2.081 -1.347", "H 3.075 -0.793 1.185", "H 0.188 -2.345 -0.692", "H 1.584 -1.936 -0.134", "H -1.404 -1.322 0.438", "H -2.136 -1.966 -0.788"]}, "run_times": ["search by a learned potential (OrbMol-v2) plus a model of solvation, 6 runs (11 to 21 atoms): 124 to 1,076 s each on 16 vCPUs (AMD EPYC, Intel Xeon).", "convergence of saddles, with the descents to their ends, by B3LYP-D4 in C-PCM water, in PySCF, 2 runs (21 atoms): 367 to 373 s each on 8 vCPUs (AMD EPYC).", "relaxation of the lowest candidates by B3LYP-D4 in C-PCM water, in PySCF, 3 runs (21 atoms): 232 to 289 s each on 8 vCPUs (AMD EPYC).", "vibrations by B3LYP-D4 in C-PCM water, in PySCF, 5 runs (21 atoms): 467 to 567 s each on 16 vCPUs (AMD EPYC, Intel Xeon).", "def2-TZVPD single points in PySCF, in four functionals in SMD water, and in ωB97M-V also in C-PCM and a vacuum, 10 runs (2 to 21 atoms): 9 to 612 s each on 4 vCPUs (AMD EPYC, Intel Xeon).", "search by a learned potential (OrbMol-v2) plus a model of solvation, 4 runs (2 to 10 atoms): 9 to 304 s each on 4 vCPUs (AMD EPYC, Intel Xeon).", "relaxation of the lowest candidates by B3LYP-D4 in C-PCM water, in PySCF, 5 runs (2 to 11 atoms): 16 to 324 s each on 4 vCPUs (AMD EPYC, Intel Xeon).", "vibrations by B3LYP-D4 in C-PCM water, in PySCF, 5 runs (2 to 11 atoms): 7 to 170 s each on 4 vCPUs (AMD EPYC, Intel Xeon)."]}